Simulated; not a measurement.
{"formula": "Li2Cu2ZrS4", "space_group": "C2/m", "property": "relaxed structure and formation energy", "method": {"name": "r²SCAN", "program": "dft", "known_error": "On compounds other than oxides and halides in our tests, it missed measured formation enthalpies by 0.06 eV per atom and volumes by 1.6% on average. Its competing phases and elements may have used any of our builds. Put on one zero, their energies agreed within 0.13 meV per atom in nine of ten, but about one magnetic run in fifty ended in another state."}, "notes": ["A learned potential took the relaxation's first steps, and DFT finished it. No distortion of lower symmetry was looked for, except any that an order of spins or orbitals brings, so the crystal may be unstable against one.", "The hull is built from a list of measured and predicted phases of these elements, in the same method. Most of those were relaxed by a learned potential and then loosely by DFT, which in a few left the potential's cell as it was.", "In our tests the cohesive energies of 22 transition metals missed by 0.4 eV per atom on average, and a compound carries its elements' errors in proportion.", "A label such as S1 counts that element's sites, in the structure's order.", "The formation energy is relative to bcc Li, fcc Cu, ω-Zr (lower in r²SCAN than its usual form) and orthorhombic S₈.", "Our list of phases has no other structure of this formula, so none was compared.", "r²SCAN puts Cu's and Ag's filled d levels too high, so such a compound's gap is typically 0.6 to 1.1 eV too narrow, and can close."], "caution": "Some of these results are doubtful; see the notes after them.", "values": {"formation_energy_eV_per_atom": -1.207, "energy_above_hull_meV_per_atom": 21, "cohesive_energy_eV_per_atom": 4.37, "band_gap_eV": 0.32, "gap_is_direct": true, "least_direct_gap_eV": 0.32, "density_g_per_cm3": 3.89, "volume_Å3_per_atom": 17.08, "magnetic_order": "none", "dimensions_of_bonding": 3, "is_polar": false, "nearest_neighbours_Å": {"Cu–S": 2.26, "Li–S": 2.53, "Zr–S": 2.58}, "neighbours": {"Li": "5 S (2 at 2.53, 2 at 2.67 and 1 at 2.78 Å) [LiS₅ square pyramid]", "Cu": "4 S (1 at 2.26, 2 at 2.36 and 1 at 2.41 Å), 2 Cu at 2.61 Å, 1 Li at 3.06 Å and 2 Zr at 3.11 Å [CuS₄ tetrahedron, angles 102 to 113°]", "Zr": "6 S (4 at 2.58 and 2 at 2.62 Å) and 4 Cu at 3.11 Å [ZrS₆ octahedron]", "S1": "3 Cu (2 at 2.36 and 1 at 2.41 Å), 3 Li (2 at 2.53 and 1 at 2.78 Å) and 1 Zr at 2.62 Å", "S2": "1 Cu at 2.26 Å, 2 Zr at 2.58 Å and 2 Li at 2.67 Å"}, "shortest_distances_of_other_pairs_Å": {"Li–Zr": 3.26, "Li–Li": 3.41, "Zr–Zr": 3.66}, "lowest_mixture_of_other_formulas": [{"formula": "Li2ZrS3", "space_group": "C2/m", "share_of_atoms": 0.667, "formation_energy_eV_per_atom": -1.732, "structure_is_by_analogy": true}, {"formula": "Cu3S2", "space_group": "P-42_1m", "share_of_atoms": 0.278, "formation_energy_eV_per_atom": -0.267, "structure_is_by_analogy": true}, {"formula": "Cu", "share_of_atoms": 0.056}], "energy_above_that_mixture_meV_per_atom": 21}, "structure": {"cell": {"a": 13.729, "b": 3.664, "c": 7.046, "beta": 119.86}, "sites": [["Li", "4i", 0.1546, 0, 0.5324], ["Cu", "4i", 0.3231, 0, 0.0232], ["Zr", "2a", 0, 0, 0], ["S", "4i", 0.22, 0, 0.2171], ["S", "4i", 0.4907, 0, 0.7345]], "relaxed_in": "r²SCAN", "before_relaxation": {"source": "a calculated one, made by putting other elements into a structure from the Materials Project or the Crystallography Open Database and relaxing it with the learned potential PET-OMat", "space_group": "C2/m", "cell": {"a": 13.737, "b": 3.662, "c": 7.052, "beta": 119.88}, "sites": [["Li", "4i", 0.1534, 0, 0.53], ["Cu", "4i", 0.3245, 0, 0.0226], ["Zr", "2a", 0, 0, 0], ["S", "4i", 0.2206, 0, 0.2186], ["S", "4i", 0.4892, 0, 0.7318]]}}, "notes_on_the_results": {"notes": ["With a gap as narrow as this crystal's, r²SCAN can put the wrong valley lowest, as it does in Ge.", "Through its 5 S, Li shares a face with 1 Zr, edges with 4 Li and 1 Cu, and corners with 9 Cu and 4 Zr. Through its 4 S, Cu shares edges with 1 Li, 2 Cu and 2 Zr, and corners with 9 Li, 2 Cu (Cu–S–Cu 102°) and 1 Zr. Through its 6 S, Zr shares faces with 2 Li, edges with 4 Cu and 2 Zr, and corners with 8 Li and 2 Cu.", "No moments survive from a start with parallel spins.", "The band gap is direct, at Γ."]}, "run_times": {"relaxation_and_ground_state": ["The learned potential PET-MAD, first guess at the structure, which DFT may not use (9 atoms): 14 s on 4 vCPUs (Intel Xeon).", "r²SCAN single point, 5 runs (9 atoms): from 7 s (96 k-points, light settings) to 21 s (240 k-points) on 4 vCPUs (Intel Xeon), summing to 75 s.", "r²SCAN relaxation (9 atoms, 120 k-points, 5 steps): 8 s on 16 vCPUs (Intel Xeon).", "r²SCAN single point with band energies (9 atoms, 144 k-points, bands at 214 k-points): 11 s on 16 vCPUs (Intel Xeon).", "r²SCAN single point with band energies (9 atoms, 144 k-points, bands at 21 k-points): 12 s on 4 vCPUs (Intel Xeon).", "Together these used 12 vCPU-minutes."]}}